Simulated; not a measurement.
{"formula": "Mg7SiN6", "space_group": "Ibam", "property": "electronic permittivity and Born charges", "method": {"name": "HSE06 perturbation theory, with the ions held, on the structure from r²SCAN", "program": "dft", "known_error": "In our tests of HSE06 on 19 crystals without moments, the electronic permittivity was typically 2% from the measured one, and at worst 35% too low."}, "notes": ["Those differ slightly, which adds to the error of any difference between the runs, and can by itself fail a check.", "The indices and the reflectance, at normal incidence, hold well below the gap and above the vibrations, and the polarisability is by Clausius and Mossotti's relation. A single permittivity is a mean over directions, and the single index and the reflectance follow from the mean electronic permittivity. The principal indices are listed lowest first, and the birefringence is their spread.", "Tensors have x along a and y in the plane of a and b, and a Born tensor is that of the atom at its site's listed position, with a row for each direction of the field. An element's sites are numbered in the structure's order.", "The structure's stability wasn't tested in HSE06.", "The remaining notes are on the crystal's structure and ground state.", "The gap in r²SCAN is typically 20 to 30% too narrow, by our tests."], "caution": "Some of these results are doubtful; see the notes after them.", "structure": {"cell": {"a": 5.448, "b": 10.198, "c": 11.398}, "sites": [["Mg", "4a", 0, 0, 0.25], ["Mg", "8j", 0.2174, 0.0427, 0], ["Mg", "16k", 0.1057, 0.2712, 0.1202], ["Si", "4b", 0.5, 0, 0.25], ["N", "8j", 0.1291, 0.8449, 0], ["N", "16k", 0.1938, 0.3945, 0.3279]], "relaxed_in": "r²SCAN", "starting_structure": "a calculated one from the Alexandria database"}, "values": {"electronic_permittivity": 4.7, "refractive_index": 2.17, "principal_refractive_indices": [2.156, 2.166, 2.182], "birefringence": 0.025, "reflectance_below_the_gap": 0.136, "electronic_polarisability_Å3_per_formula_unit": 20.9, "electronic_permittivity_tensor": [[4.69, 0, 0], [0, 4.65, 0], [0, 0, 4.76]], "born_charges_e": [{"site": "Mg1", "mean": 2.06, "tensor": [[2.36, 0, 0], [0, 1.68, 0], [0, 0, 2.15]]}, {"site": "Mg2", "mean": 1.91, "tensor": [[1.86, -0.1, 0], [0.01, 1.96, 0], [0, 0, 1.91]]}, {"site": "Mg3", "mean": 1.91, "tensor": [[1.86, -0.07, 0.08], [-0.01, 1.97, 0.25], [0.03, 0.23, 1.9]]}, {"site": "Si", "mean": 2.83, "tensor": [[2.95, 0, 0], [0, 3.23, 0], [0, 0, 2.32]]}, {"site": "N1", "mean": -2.69, "tensor": [[-2.76, 0.06, 0], [0.06, -2.72, 0], [0, 0, -2.58]]}, {"site": "N2", "mean": -2.75, "tensor": [[-2.73, 0.37, -0.33], [0.32, -2.82, 0.43], [-0.44, 0.38, -2.69]]}]}, "ground_state": {"method": "r²SCAN", "program": "dft", "energy_above_hull_meV_per_atom": 83, "magnetic_order": "none"}, "notes_on_the_results": {"notes": ["The field's k-mesh was a little too coarse. So HSE06's response is corrected by two thirds of the change that r²SCAN shows from that mesh to a converged one, since HSE06's electronic permittivity changed by about that share in our tests. Uncorrected, the mean electronic permittivity is 4.67."]}, "run_times": {"this_property": ["HSE06 single point (28 atoms, 24 k-points): 21 s on 16 vCPUs (AMD EPYC).", "HSE06 DFPT permittivity and Born charges with their ground state (28 atoms, 24 k-points): 26 min on 32 vCPUs (AMD EPYC).", "r²SCAN DFPT permittivity and Born charges with their ground state (28 atoms, 24 k-points): 97 s on 16 vCPUs (AMD EPYC).", "r²SCAN DFPT permittivity and Born charges with their ground state (28 atoms, 45 k-points, further k-points of its own for the field's response): 4 s on one H100 GPU.", "Together these used 14 vCPU-hours and 4 s of an H100."]}}